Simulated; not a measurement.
{"step": "SiH* → H* + Si*", "face": "Mo(321)", "about": "Part of a network of reactions for the thermal atomic layer deposition of Mo on itself. The slab was cut from the crystal at rev-vdW-DF2's lattice (a = 3.149 Å), and is 8.2 Å thick, with its lowest 45% of atoms held. It has narrow (110) terraces, between close-packed steps. In rev-vdW-DF2's tests of this slab with Cl, CO and an adatom, a finer k-mesh than the energies' moved an energy of adsorption by up to 0.02 eV (0.9%), a wider cell (where the site was the same) by 0.010 eV (0.5%), and more held layers by 0.007 eV (0.4%), where the percentages are of those energies' mean size.", "method": "Plane-wave PAW DFT in our DFT code. rev-vdW-DF2 made the structures and vibrations, from starts that learned potentials proposed, and r²SCAN+rVV10, optB88-vdW and RPBE are single points on those structures. optB88-vdW is close kin to rev-vdW-DF2, so their agreement shows little, and RPBE has no dispersion, so it binds large fragments too weakly. A star marks what is adsorbed. Each fragment is alone in its cell on a clean face, where a film that grows is crowded and rough. Energies are electronic, with no zero-point energy unless they say so. The slab is Mo66, with its lowest 30 atoms held, in a cell of 1.11 nm² by 22.5 Å, with a dipole correction. Its k-mesh is 2×2 shifted for structures and 3×3 for energies, which are extrapolated from a Gaussian smearing of 0.2 eV. Each energy had a search for lower electronic states. rev-vdW-DF2's also tested for a magnet, and the other methods have spin only where it found one. Wavenumbers are with the slab held still, so by the reduced mass the stretch of a bond to one of its atoms is too low, by up to about half where that atom is much the lighter. Reactants and products are each at their lowest found, and apart, from runs that aren't among those timed here. Atoms count as bonded within 1.22 times the sum of their covalent radii plus 0.1 Å, and hollows of different stacking aren't told apart.", "search": "The learned potential PET-MAD began 18 scans and 40 guesses with the bonds half made, and refined the lowest, which it also tried at 24 other places. Another learned potential climbed from 32 copies of the lowest tops. DFT tried 2 of the lowest paths, and a lower one may exist. Moves between sites and conformers are taken to be faster than the step. One calculator jumped between all these structures, which is the likely cause of any warning on its trajectory's energy.", "known_errors": ["Against 15 barriers of small molecules on Ru, Rh, Ir and NiAl, derived from measurements (three are those of functionals that match molecular beams, one of them RPBE), the mean absolute error was 0.41 eV (46% of the mean size) in rev-vdW-DF2, 0.50 (55%) in r²SCAN+rVV10, 0.35 (39%) in optB88-vdW and 0.16 (18%) in RPBE. On average rev-vdW-DF2 put the 7 from the gas 0.56 eV (77%) too low, the 5 splittings on the surface 0.29 eV (31%) too low and the 3 recombinations 0.28 eV (22%) too high. In rev-vdW-DF2, 29 differences between them of over 0.2 eV (0.87 on average) were 58% off, and 86% had the right sign. So rev-vdW-DF2 missed our pass mark (0.2 eV and 25%, with differences under 50% off and 85% right in sign). RPBE met it. Trends between faces are barely tested. No measured case had a halogen, a precursor or a large ligand, or was on Mo or a silicide.", "A random 162 steps were searched again on PET-MAD alone, about three times as hard and from another seed. In rev-vdW-DF2 its top was over 0.1 eV lower (about 14% of a typical barrier) in 24, and that much higher in 11. Only 10 of the lower ones were converged saddles that lead to the products, and those were at most 0.5 eV lower.", "As a test of the program alone, VASP made r²SCAN+rVV10 single points on the same structures for 1099 steps of smaller fragments without spin. Its barriers differed from our DFT code's by a mean 0.004 eV (0.6% of their mean size), and by at most 0.03."], "outcome": "The top is a saddle that was converged on DFT's forces, with a negative curvature along its mode. DFT relaxations from its two sides gave the structures before and after it. Those could stop at 0.05 eV/Å, so either may be a shelf and no true minimum.", "top_above_the_reactants_eV": {"rev-vdW-DF2": 0.03, "r²SCAN+rVV10": 0.04, "optB88-vdW": 0.03, "RPBE": 0.03, "range": "0.01 eV, of values near zero (0.01 eV without RPBE)"}, "reaction_energy_eV": {"rev-vdW-DF2": -0.68, "r²SCAN+rVV10": -0.74, "optB88-vdW": -0.7, "RPBE": -0.71, "range": "0.06 eV, 8% of their mean size (0.06 eV without RPBE)", "signs": "agree"}, "rates": {"about": "By transition-state theory, at kT/h over the highest in free energy of the top and the two sides, with no tunnelling, diffusion or count of equivalent paths. Where two fragments meet, a constant is per site, and is to be multiplied by both coverages. The adsorbate's atoms vibrate harmonically on a rigid slab, with imaginary modes and those under 50 cm⁻¹ raised to that, which understates the entropy of what is loosely bound.", "°C": [200, 300, 400], "forward": {"rev-vdW-DF2_zero_point_change_to_the_top_eV": -0.03, "rev-vdW-DF2_prefactor_over_the_top_at_300_°C_per_s": "7.7e+12", "log10_rate_constant_per_s": {"rev-vdW-DF2": [12.9, 12.9, 12.9], "r²SCAN+rVV10": [12.7, 12.8, 12.8], "optB88-vdW": [12.8, 12.9, 12.9], "RPBE": [12.9, 12.9, 13.0], "range": [0.2, 0.1, 0.2], "range_without_RPBE": [0.2, 0.1, 0.1]}}, "backward": {"rev-vdW-DF2_zero_point_change_to_the_top_eV": -0.05, "rev-vdW-DF2_prefactor_over_the_top_at_300_°C_per_s": "8.3e+12", "log10_rate_constant_per_s": {"rev-vdW-DF2": [5.8, 7.1, 8.0], "r²SCAN+rVV10": [5.0, 6.4, 7.4], "optB88-vdW": [5.6, 6.9, 7.8], "RPBE": [5.5, 6.9, 7.8], "range": [0.8, 0.7, 0.6], "range_without_RPBE": [0.8, 0.7, 0.6]}}}, "in_rev-vdW-DF2": {"apart": {"SiH*": "Si to 5 Mo; H to 1 Mo", "H*": "H to 2 Mo", "Si*": "Si to 6 Mo"}, "along_the_path": {"before": {"eV_against_the_top_on_the_structures_mesh": -0.03, "parting_Si1–H2_Å": 1.67, "bonded": "Si to 5 Mo; H to 1 Mo"}, "top": {"eV_against_the_top_on_the_structures_mesh": 0.0, "parting_Si1–H2_Å": 1.81, "bonded": "Si to 6 Mo; H to 1 Mo"}, "after": {"eV_against_the_top_on_the_structures_mesh": -0.52, "parting_Si1–H2_Å": 3.4, "bonded": "Si to 6 Mo; H to 3 Mo"}}, "at_the_top": {"bonds_to_the_slab_Å": {"Si1–Mo(s)": [2.54, 2.54, 2.56, 2.77, 3.14, 3.17], "H2–Mo(s)": [1.83]}, "own_bonds_Å": {"Si1–H2": 1.81}, "bader_charge_e": -0.54, "bader_charges_e": {"Si1": -0.11, "H2": -0.43}, "work_function_eV": {"clean": 4.45, "with_it": 4.52}, "d_band_centre_of_the_bonded_atoms_when_clean_eV": -0.2, "largest_move_of_a_slab_atom_Å": 0.11, "wavenumbers_cm-1": "309i 152 267 281 615 1433", "structure_Å": "Si1 0.00 0.00 0.71; H2 1.80 0.03 0.92; Mo(s) -1.08 0.45 -1.55; Mo(s) 0.95 -1.45 -1.46; Mo(s) 1.92 0.97 -0.65; Mo(s) -0.11 2.85 -0.68; Mo(s) -3.04 -0.34 0.02; Mo(s) -1.04 -2.24 0.03"}}, "run_times": ["a search for a fragment's poses with the learned potential PET-MAD (68 atoms): 99 s on 16 vCPUs (Intel Xeon).", "a search for a step's saddles with the learned potential PET-MAD (68 atoms): 280 s on 16 vCPUs (AMD EPYC).", "rev-vdW-DF2 search for a saddle and its ends in our DFT code, with the learned potential PET-MAD choosing the steps (68 atoms): 534 s on 16 vCPUs (AMD EPYC).", "rev-vdW-DF2 relaxation of a slab in our DFT code (66 atoms): 29 s on 16 vCPUs (AMD EPYC).", "rev-vdW-DF2 single point on a slab in our DFT code, with a search for lower electronic states, 3 runs (66 to 68 atoms): 15 to 293 s each on 16 vCPUs (AMD EPYC).", "r²SCAN+rVV10 single point on a slab in our DFT code, with a search for lower electronic states, 2 runs (66 to 68 atoms): 109 to 374 s each on 16 vCPUs (AMD EPYC, Intel Xeon).", "optB88-vdW single point on a slab in our DFT code, with a search for lower electronic states, 2 runs (66 to 68 atoms): 31 to 65 s each on 16 vCPUs (AMD EPYC, Intel Xeon).", "RPBE single point on a slab in our DFT code, with a search for lower electronic states, 2 runs (66 to 68 atoms): 29 to 39 s each on 16 vCPUs (AMD EPYC).", "searches for saddles and their ends with a learned potential, and not DFT (68 atoms): 9 s on one shared H100.", "rev-vdW-DF2 force constants of an adsorbate by finite differences in our DFT code (68 atoms): 214 s on 16 vCPUs (AMD EPYC)."]}